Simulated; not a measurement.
{"step": "SiH2N(CH3)2* → N(CH3)2* + SiH2*", "face": "tetragonal WSi₂(112)", "about": "Part of a network of reactions for the thermal atomic layer deposition of WSi2 on itself. The slab was cut from the crystal at rev-vdW-DF2's lattice (a = 3.226, c = 7.858 Å), and is 8.4 Å thick, with its lowest 57% of atoms held and Si outermost. In rev-vdW-DF2 it had the lowest surface energy of 19 endings of 9 low-index faces that aren't polar, each in its smallest cell, at chemical potentials midway between those of the film's equilibria with its two neighbouring solids. In rev-vdW-DF2's tests of this slab with Cl, CO and an adatom, a finer k-mesh than the energies' moved an energy of adsorption by up to 0.005 eV (0.3%), a wider cell (where the site was the same) by 0.04 eV (2.4%), and more held layers by 0.09 eV (5.5%), where the percentages are of those energies' mean size. Its outer atoms shift off their symmetric places, in patterns that lie within 0.02 eV a cell of one another. The film is taken to be this form of the crystal, though it may grow in another, or be amorphous.", "method": "Plane-wave PAW DFT in our DFT code. rev-vdW-DF2 made the structures and vibrations, from starts that learned potentials proposed, and r²SCAN+rVV10, optB88-vdW and RPBE are single points on those structures. optB88-vdW is close kin to rev-vdW-DF2, so their agreement shows little, and RPBE has no dispersion, so it binds large fragments too weakly. A star marks what is adsorbed. Each fragment is alone in its cell on a clean face, where a film that grows is crowded and rough. Energies are electronic, with no zero-point energy unless they say so. The slab is W24Si60, with its lowest 48 atoms held, in a cell of 1.24 nm² by 25 Å, with a dipole correction. Its k-mesh is 2×2 shifted for structures and 3×3 for energies, which are extrapolated from a Gaussian smearing of 0.2 eV. Each energy had a search for lower electronic states. rev-vdW-DF2's also tested for a magnet, and the other methods have spin only where it found one. Wavenumbers are with the slab held still, so by the reduced mass the stretch of a bond to one of its atoms is too low, by up to about half where that atom is much the lighter. Reactants and products are each at their lowest found, and apart, from runs that aren't among those timed here. Atoms count as bonded within 1.22 times the sum of their covalent radii plus 0.1 Å, and hollows of different stacking aren't told apart.", "search": "The learned potential PET-MAD began 18 scans and 40 guesses with the bonds half made, and refined the lowest, which it also tried at 24 other places. Another learned potential climbed from 32 copies of the lowest tops. DFT tried 4 of the lowest paths, and a lower one may exist. Moves between sites and conformers are taken to be faster than the step. One calculator jumped between all these structures, which is the likely cause of any warning on its trajectory's energy.", "known_errors": ["Against 15 barriers of small molecules on Ru, Rh, Ir and NiAl, derived from measurements (three are those of functionals that match molecular beams, one of them RPBE), the mean absolute error was 0.41 eV (46% of the mean size) in rev-vdW-DF2, 0.50 (55%) in r²SCAN+rVV10, 0.35 (39%) in optB88-vdW and 0.16 (18%) in RPBE. On average rev-vdW-DF2 put the 7 from the gas 0.56 eV (77%) too low, the 5 splittings on the surface 0.29 eV (31%) too low and the 3 recombinations 0.28 eV (22%) too high. In rev-vdW-DF2, 29 differences between them of over 0.2 eV (0.87 on average) were 58% off, and 86% had the right sign. So rev-vdW-DF2 missed our pass mark (0.2 eV and 25%, with differences under 50% off and 85% right in sign). RPBE met it. Trends between faces are barely tested. No measured case had a halogen, a precursor or a large ligand, or was on Mo or a silicide.", "A random 162 steps were searched again on PET-MAD alone, about three times as hard and from another seed. In rev-vdW-DF2 its top was over 0.1 eV lower (about 14% of a typical barrier) in 24, and that much higher in 11. Only 10 of the lower ones were converged saddles that lead to the products, and those were at most 0.5 eV lower.", "As a test of the program alone, VASP made r²SCAN+rVV10 single points on the same structures for 1099 steps of smaller fragments without spin. Its barriers differed from our DFT code's by a mean 0.004 eV (0.6% of their mean size), and by at most 0.03."], "outcome": "The top is a saddle that was converged on DFT's forces, with a negative curvature along its mode. DFT relaxations from its two sides gave the structures before and after it. Those could stop at 0.05 eV/Å, so either may be a shelf and no true minimum.", "top_above_the_reactants_eV": {"rev-vdW-DF2": 0.43, "r²SCAN+rVV10": 0.45, "optB88-vdW": 0.4, "RPBE": 0.39, "range": "0.06 eV, 14% of their mean size (0.05 eV without RPBE)"}, "reaction_energy_eV": {"rev-vdW-DF2": 0.1, "r²SCAN+rVV10": 0.02, "optB88-vdW": 0.06, "RPBE": -0.12, "range": "0.22 eV, of values near zero (0.08 eV without RPBE)", "signs": "differ, but only by RPBE's"}, "rates": {"about": "By transition-state theory, at kT/h over the highest in free energy of the top and the two sides, with no tunnelling, diffusion or count of equivalent paths. Where two fragments meet, a constant is per site, and is to be multiplied by both coverages. The adsorbate's atoms vibrate harmonically on a rigid slab, with imaginary modes and those under 50 cm⁻¹ raised to that, which understates the entropy of what is loosely bound.", "°C": [200, 300, 400], "forward": {"rev-vdW-DF2_zero_point_change_to_the_top_eV": -0.03, "rev-vdW-DF2_prefactor_over_the_top_at_300_°C_per_s": "4.9e+12", "log10_rate_constant_per_s": {"rev-vdW-DF2": [8.4, 9.2, 9.8], "r²SCAN+rVV10": [8.2, 9.0, 9.6], "optB88-vdW": [8.7, 9.4, 10.0], "RPBE": [8.8, 9.5, 10.0], "range": [0.6, 0.5, 0.4], "range_without_RPBE": [0.5, 0.4, 0.4]}}, "backward": {"rev-vdW-DF2_zero_point_change_to_the_top_eV": 0.02, "rev-vdW-DF2_prefactor_over_the_top_at_300_°C_per_s": "1.8e+11", "log10_rate_constant_per_s": {"rev-vdW-DF2": [7.6, 8.2, 8.6], "r²SCAN+rVV10": [6.5, 7.3, 7.9], "optB88-vdW": [7.4, 8.1, 8.5], "RPBE": [5.5, 6.5, 7.2], "range": [2.1, 1.7, 1.4], "range_without_RPBE": [1.1, 0.9, 0.7]}}}, "in_rev-vdW-DF2": {"apart": {"SiH2N(CH3)2*": "N to 1 Si; Si to 2 Si and 1 W", "N(CH3)2*": "N to 1 Si", "SiH2*": "Si to 1 Si and 1 W"}, "along_the_path": {"before": {"eV_against_the_top_on_the_structures_mesh": -0.03, "parting_N5–Si10_Å": 2.06, "bonded": "N to 1 Si; Si to 2 Si"}, "top": {"eV_against_the_top_on_the_structures_mesh": 0.0, "parting_N5–Si10_Å": 2.41, "bonded": "N to 1 Si; Si to 2 Si"}, "after": {"eV_against_the_top_on_the_structures_mesh": -0.12, "parting_N5–Si10_Å": 3.4, "bonded": "N to 1 Si; Si to 2 Si"}}, "at_the_top": {"bonds_to_the_slab_Å": {"N5–Si(s)": [1.82], "Si10–Si(s)": [2.41, 2.43]}, "own_bonds_Å": {"C1–N5": 1.47, "N5–C6": 1.47, "Si10–H11": 1.5, "Si10–H12": 1.5}, "bader_charge_e": -0.45, "bader_charges_e": {"C1": 0.3, "N5": -1.4, "C6": 0.31, "Si10": 1.52}, "work_function_eV": {"clean": 4.63, "with_it": 4.11}, "largest_move_of_a_slab_atom_Å": 0.34, "wavenumbers_cm-1": "81i 96 126 142 181 222 230 261 280 300 354 421 505 663 738 833 900 1025 1074 1119 1128 1213 1385 1409 1420 1433 1437 1452 2065 2107 2897 2902 2964 2968 3014 3016", "structure_Å": "C1 0.00 0.00 2.56; H2 -0.33 0.36 3.55; H3 -0.88 -0.34 2.00; H4 0.68 -0.86 2.70; N5 0.68 1.09 1.83; C6 1.78 1.64 2.64; H7 2.28 2.44 2.08; H8 2.51 0.86 2.89; H9 1.37 2.07 3.57; Si10 -0.95 2.82 1.46; H11 -1.70 2.25 2.63; H12 0.19 3.72 1.85; Si(s) 1.05 0.81 0.07; Si(s) -1.66 1.57 -0.47; Si(s) -2.38 4.25 0.13"}}, "run_times": ["a search for a fragment's poses with the learned potential PET-MAD (96 atoms): 475 s on 16 vCPUs (AMD EPYC).", "a search for a step's saddles with the learned potential PET-MAD (96 atoms): 1,545 s on 16 vCPUs (AMD EPYC).", "rev-vdW-DF2 search for a saddle and its ends in our DFT code, with the learned potential PET-MAD choosing the steps, 2 runs (96 atoms): 313 to 751 s each on 16 vCPUs (AMD EPYC).", "rev-vdW-DF2 relaxation of a slab in our DFT code (84 atoms): 26 s on 16 vCPUs (AMD EPYC).", "rev-vdW-DF2 single point on a slab in our DFT code, with a search for lower electronic states, 3 runs (84 to 96 atoms): 16 to 202 s each on 16 vCPUs (AMD EPYC).", "r²SCAN+rVV10 single point on a slab in our DFT code, with a search for lower electronic states, 2 runs (84 to 96 atoms): 82 to 126 s each on 16 vCPUs (AMD EPYC).", "optB88-vdW single point on a slab in our DFT code, with a search for lower electronic states, 2 runs (84 to 96 atoms): 29 to 214 s each on 16 vCPUs (AMD EPYC, Intel Xeon).", "RPBE single point on a slab in our DFT code, with a search for lower electronic states, 2 runs (84 to 96 atoms): 19 to 33 s each on 16 vCPUs (AMD EPYC).", "searches for saddles and their ends with a learned potential, and not DFT (96 atoms): 41 s on one shared H100.", "rev-vdW-DF2 force constants of an adsorbate by finite differences in our DFT code, 2 runs (96 atoms): 418 to 1,395 s each on 16 vCPUs (AMD EPYC, Intel Xeon)."]}